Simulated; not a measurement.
{"formula": "Ti4GaSi", "space_group": "P4/mcc", "property": "magnetic ground state among collinear orders", "method": {"name": "r²SCAN", "program": "dft", "known_error": "On metals with no moment on V to Ni or in an f shell in our tests, it told rightly whether a magnet has a net moment or is an antiferromagnet in 4 of 7, gave moments to 7 of 18 that have no magnetic order, and made weak magnets' moments several times too large. Its competing phases and elements may have used any of our builds. Put on one zero, their energies agreed within 0.13 meV per atom in nine of ten, but about one magnetic run in fifty ended in another state."}, "structure": {"cell": {"a": 6.207, "c": 4.962}, "sites": [["Ti", "8m", 0.1557, 0.3527, 0], ["Ga", "2a", 0, 0, 0.25], ["Si", "2c", 0.5, 0.5, 0.25]], "relaxed_in": "r²SCAN", "starting_structure": "a calculated one from the Alexandria database"}, "values": {"magnetic_order": "none", "kind_of_order_is_decided_in_this_method": true, "net_moment_μB_per_formula_unit": 0.0}, "ground_state": {"method": "r²SCAN", "program": "dft", "energy_above_hull_meV_per_atom": 49}, "notes_on_the_results": {"notes": ["No lower state came from starting with parallel or opposed spins."]}}